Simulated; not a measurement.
{"what": "The passage of one Pb atom through monolayer 1H-WSe₂ with one Se vacancy in the upper face.", "series": ["Metals through monolayer 1H-WSe₂ with one Se vacancy in the upper face (the metal changes)", "Pb through openings in monolayer 1H-WSe₂ (the opening changes)", "Pb through sheets with one chalcogen vacancy in the upper face (the sheet changes)"], "method": "Plane-wave PAW DFT in our DFT code, with a smooth cutoff about 450 eV, Gaussian smearing of 0.01 eV, a dipole correction and a search for lower electronic states at each minimum and top. Structures, and every value that names no other method, are from r²SCAN+rVV10 on Γ alone, at its own lattice constant. The values of HSE06+rVV10, rev-vdW-DF2, RPBE are single points at those structures, and not their own minima or saddles. HSE06's rVV10 has our DFT code's own fitted damping. RPBE has no dispersion. Each value under energies includes the change that r²SCAN+rVV10 gave on a Γ-centred 3×3 k-mesh. The periodic cell is neutral, with one guest, and the sheet free-standing, with no substrate, metal film or field. Energies are static, with no zero-point or thermal terms, and with collinear spin and no spin–orbit coupling.", "search": "The learned potential PET-MAD-S 1.6 proposed the structures: it dropped the atom on up to ten spots of each face (or of one, where they're alike) and put it at 16 random places in the sheet, all within 2.5 Å of the defect's middle, and relaxed 11 ways through, of which 2 had their minima relaxed in DFT. The minima and tops given here were then relaxed in r²SCAN+rVV10, with every atom free and the cell fixed, the tops by a climbing elastic band. The atom was also dropped into the widest channel in r²SCAN+rVV10 itself. The path is the lowest over all those hops, which may be joined through copies by symmetry. Hops that looked far lower than the highest weren't climbed. No path was tried on which the atom stays behind in place of one of the sheet's, so a lower route may exist.", "lab_check": "The barriers are unchecked, as we found no measured one for a metal's passage through a known opening. Against related measurements, mostly on supported sheets or bulk crystals, r²SCAN+rVV10 missed two of our marks. Taking a top under the free atom's energy plus 0.3 eV as passable, it gave 4 of 5 reported outcomes (3 of them inferred with DFT's help), but not the only one that was blocked, Au at bilayer silica. For K on graphene it gave a binding 46% (0.46 eV) stronger, and a height just over 7% lower, than those on graphite, against marks of 25% and 7%. It met our marks on 6 bond lengths in graphene's holes (1.2% off on average; 4 are EXAFS fits of N-doped carbon powders) and on adatoms' sites and magnetism (5 of 6 right, but not Co's site).", "known_errors": "The search can miss a lower path or minimum. A second one, with other random starts and twice the effort, moved 5 of 58 random cases' barriers by over 0.1 eV: one down by 0.4 eV (53%), and four up by 8 to 14%. Another learned potential led DFT to a barrier over 0.1 eV lower in 2 of 27 (by 4 to 5%), and to such a deeper minimum in 1 of 28 (by 7% of its binding). Cells about twice as large moved 10 barriers by 0.05 eV on average (1.5% of their mean, but 45% of the smallest), and their binding energies by up to 7%, though the cases that depend most on the k-mesh weren't among them. In 4 cases VASP, on the same structures, differed by up to 0.02 eV in the barrier (at most 8%) and up to 0.13 eV in the binding energy (29% of that one).", "definitions": "A minimum counts if the guest has pulled none of the sheet's atoms from its place and lies within 3.3 Å of the defect's axis, or else only where no other was found. A landing is the lowest such one that an atom dropped from that side relaxed into, which can lie within the sheet, or at which the proposed paths stopped at over 2.2 Å from the middle on that side, if the way from there has the same top. A barrier is the path's top over that landing, so it leaves out the energy to get away again afterwards. The binding energy is the free atom's and the empty sheet's, less that of the deepest minimum that counts, which needn't lie on the path. A height is over the sheet's middle plane, as that lies about the atom. The solid metal is fcc Pb.", "empty_sheet": {"cell": "W27Se53", "unstrained_lattice_constant_A": 3.299, "faces_are_alike": false, "widest_straight_channel_radius_to_the_nuclei_A": 1.81, "cell_moment_muB": {"r²SCAN+rVV10": 0.0, "HSE06+rVV10": 0.0, "rev-vdW-DF2": 0.0, "RPBE": 0.0}, "highest_filled_and_lowest_empty_level_from_the_upper_vacuum_eV": {"r²SCAN+rVV10": [-5.37, -4.03], "HSE06+rVV10": [-5.6, -3.85]}, "about": "This is the lowest form that was found from starts near the plain cut. One whose atoms have hopped to other sites could be lower.", "largest_move_as_the_opening_relaxed_A": 0.21}, "free_atom_moment_muB": {"r²SCAN+rVV10": 2.0, "HSE06+rVV10": 2.0, "rev-vdW-DF2": 2.0, "RPBE": 2.0}, "energies": {"barrier_from_above_eV": {"r²SCAN+rVV10": 7.19, "HSE06+rVV10": 7.15, "rev-vdW-DF2": 6.99, "RPBE": 7.07}, "barrier_from_below_eV": {"r²SCAN+rVV10": 5.09, "HSE06+rVV10": 4.71, "rev-vdW-DF2": 5.03, "RPBE": 5.5}, "binding_energy_eV": {"r²SCAN+rVV10": 3.03, "HSE06+rVV10": 3.38, "rev-vdW-DF2": 2.91, "RPBE": 2.02}, "top_over_the_free_atom_eV": {"r²SCAN+rVV10": 4.16, "HSE06+rVV10": 3.77, "rev-vdW-DF2": 4.07, "RPBE": 5.05}, "deepest_minimum_over_the_solid_metal_eV": {"r²SCAN+rVV10": 0.07}, "top_over_the_solid_metal_eV": {"r²SCAN+rVV10": 7.26}, "deepest_minimum_over_an_adatom_on_the_perfect_sheet_eV": {"r²SCAN+rVV10": -2.11, "HSE06+rVV10": -2.43, "rev-vdW-DF2": -1.97, "RPBE": -1.6}, "top_over_an_adatom_on_the_perfect_sheet_eV": {"r²SCAN+rVV10": 5.08, "HSE06+rVV10": 4.72, "rev-vdW-DF2": 5.01, "RPBE": 5.47}}, "agreement": {"barrier_from_above": "The 4 functionals span 0.20 eV (3% of r²SCAN+rVV10's value), and agree on the sign.", "binding_energy": "The 4 functionals span 1.36 eV (45% of r²SCAN+rVV10's value), and agree on the sign.", "top_over_the_free_atom": "The 4 functionals span 1.28 eV (31% of r²SCAN+rVV10's value), and agree on the sign."}, "rates": {"about": "log₁₀ of the passages a second of an atom at the upper landing, by Arrhenius's law with an assumed, and not calculated, attempt frequency of 10¹³ per second. It leaves out getting away on the far side, and the atom's leaving by easier ways.", "at_100_C": {"r²SCAN+rVV10": -84.1, "HSE06+rVV10": -83.6, "rev-vdW-DF2": -81.4, "RPBE": -82.5, "spread_in_decades": 2.7}, "at_400_C": {"r²SCAN+rVV10": -40.8, "HSE06+rVV10": -40.5, "rev-vdW-DF2": -39.3, "RPBE": -39.9, "spread_in_decades": 1.5}}, "landing_from_above": {"height_A": 2.42, "nearest_neighbours_A": {"W": [3.05, 3.05, 3.05]}, "guest_hirshfeld_moment_muB": 0.3, "guest_bader_charge_e": 0.43, "largest_move_of_a_sheet_atom_A": 0.15, "cell_moment_muB": {"r²SCAN+rVV10": 2.0, "HSE06+rVV10": 2.0, "rev-vdW-DF2": 2.0, "RPBE": 2.0}, "highest_filled_and_lowest_empty_level_from_the_upper_vacuum_eV": {"r²SCAN+rVV10": [-4.92, -4.34], "HSE06+rVV10": [-5.17, -4.21]}}, "landing_from_below": {"height_A": -4.5, "nearest_neighbours_A": {"Se": [2.79]}, "guest_hirshfeld_moment_muB": 1.46, "guest_bader_charge_e": 0.2, "largest_move_of_a_sheet_atom_A": 0.05, "cell_moment_muB": {"r²SCAN+rVV10": 2.0, "HSE06+rVV10": 2.0, "rev-vdW-DF2": 2.0, "RPBE": 2.0}, "highest_filled_and_lowest_empty_level_from_the_upper_vacuum_eV": {"r²SCAN+rVV10": [-4.52, -4.03], "HSE06+rVV10": [-4.62, -3.88]}}, "top_of_the_path": {"height_A": -1.63, "nearest_neighbours_A": {"Se": [2.48], "W": [2.69, 3.16, 3.16]}, "guest_hirshfeld_moment_muB": 0.18, "guest_bader_charge_e": 0.46, "sheet_bonds_opened": ["Se–W from 2.50 to 5.10 Å"], "sheet_bonds_made": ["Se–W from 4.24 to 2.64 Å"], "largest_move_of_a_sheet_atom_A": 1.54, "cell_moment_muB": {"r²SCAN+rVV10": 2.0, "HSE06+rVV10": 2.0, "rev-vdW-DF2": 2.0, "RPBE": 2.0}, "highest_filled_and_lowest_empty_level_from_the_upper_vacuum_eV": {"r²SCAN+rVV10": [-4.73, -4.41], "HSE06+rVV10": [-4.96, -4.35]}, "energy_of_bending_the_sheet_alone_eV": 6.73}, "path": {"about": "From above to below, in r²SCAN+rVV10, without the finer mesh. Energies count from the landing from above, and the images' include the smearing's entropy.", "steps": [{"minimum_eV": 0.0, "height_A": 2.42, "nearest_neighbours_A": {"W": [3.05, 3.05, 3.05]}}, {"hop": "climbed", "top_eV": 7.16, "images_height_A": [2.42, 1.6, 1.18, 0.51, -0.25, -1.63, -2.88, -3.48, -4.05], "images_eV": [0.0, 2.2, 3.91, 4.19, 5.18, 7.16, 5.81, 3.16, 2.22], "images_cell_moment_muB": [2.0, 2.0, 2.0, 0.0, 0.0, 2.0, 0.0, 2.0, 2.0]}, {"minimum_eV": 2.22, "height_A": -4.05, "nearest_neighbours_A": {"Se": [2.85, 2.92]}}, {"hop": "not climbed, as it looked far lower than the highest"}, {"minimum_eV": 2.12, "height_A": -4.5, "nearest_neighbours_A": {"Se": [2.79]}}], "crosses_this_far_from_the_axis_A": 0.9, "higher_paths_tops_eV": [7.62]}, "structures": {"about": "Cartesian positions in Å, from r²SCAN+rVV10, of the guest and of 24 of the sheet's atoms about its way.", "cell": [[14.846, 8.572, 0.0], [-14.846, 8.572, 0.0], [0.0, 0.0, 17.0]], "empty": ["W 3.27 -1.89 -0.04", "W 1.53 0.88 -0.10", "Se 3.18 0.00 1.62", "Se 3.28 0.02 -1.70", "W 4.92 0.96 0.00", "W -1.53 0.88 -0.10", "Se 0.00 0.00 -1.87", "Se -1.59 2.75 1.62", "Se -1.66 2.83 -1.70", "W 0.00 3.77 -0.04", "Se 1.59 2.75 1.62", "Se 1.66 2.83 -1.70", "W 3.29 3.78 0.00", "Se 4.93 2.85 1.68", "Se 4.95 2.86 -1.65", "W -3.27 -1.89 -0.04", "Se -1.59 -2.75 1.62", "Se -1.62 -2.85 -1.70", "W 1.63 -4.74 0.00", "W 0.00 -1.77 -0.10", "Se 1.59 -2.75 1.62", "Se 1.62 -2.85 -1.70", "Se -3.18 0.00 1.62", "Se -3.28 0.02 -1.70"], "landing_from_above": ["Pb 0.00 0.00 2.36", "W 3.28 -1.90 -0.01", "W 1.61 0.93 -0.05", "Se 3.25 0.00 1.65", "Se 3.30 0.00 -1.69", "W 4.94 0.95 0.00", "W -1.61 0.93 -0.05", "Se 0.00 0.00 -1.73", "Se -1.63 2.82 1.65", "Se -1.65 2.86 -1.69", "W 0.00 3.79 -0.01", "Se 1.63 2.82 1.65", "Se 1.65 2.86 -1.69", "W 3.29 3.80 0.00", "Se 4.94 2.85 1.67", "Se 4.95 2.86 -1.66", "W -3.28 -1.90 -0.01", "Se -1.63 -2.82 1.65", "Se -1.65 -2.86 -1.69", "W 1.64 -4.75 0.00", "W 0.00 -1.86 -0.05", "Se 1.63 -2.82 1.65", "Se 1.65 -2.86 -1.69", "Se -3.25 0.00 1.65", "Se -3.30 0.00 -1.69"], "landing_from_below": ["Pb 0.04 -0.03 -4.61", "W 3.26 -1.88 -0.03", "W 1.56 0.90 -0.09", "Se 3.19 0.00 1.63", "Se 3.28 0.02 -1.70", "W 4.92 0.95 0.00", "W -1.56 0.90 -0.09", "Se 0.00 0.00 -1.82", "Se -1.60 2.76 1.63", "Se -1.66 2.83 -1.70", "W 0.00 3.76 -0.03", "Se 1.60 2.76 1.63", "Se 1.66 2.83 -1.70", "W 3.29 3.79 0.00", "Se 4.93 2.85 1.68", "Se 4.95 2.86 -1.65", "W -3.26 -1.88 -0.03", "Se -1.59 -2.76 1.63", "Se -1.62 -2.86 -1.70", "W 1.64 -4.74 0.00", "W 0.00 -1.80 -0.09", "Se 1.59 -2.76 1.63", "Se 1.62 -2.86 -1.70", "Se -3.19 0.00 1.63", "Se -3.29 0.02 -1.70"], "top_of_the_path": ["Pb 1.02 0.59 -1.93", "W 3.38 -1.95 -0.13", "W 2.86 1.65 -0.27", "Se 3.33 -0.04 1.53", "Se 3.81 -0.19 -1.86", "W 5.27 0.76 0.08", "W -1.78 0.61 -0.47", "Se -1.01 -0.58 -2.74", "Se -1.49 2.49 1.35", "Se -1.65 2.83 -1.83", "W 0.00 3.90 -0.13", "Se 1.63 2.90 1.53", "Se 1.74 3.40 -1.86", "W 3.30 4.18 0.08", "Se 4.89 2.82 1.69", "Se 4.86 2.81 -1.54", "W -3.45 -1.99 -0.16", "Se -1.68 -2.73 1.47", "Se -1.92 -3.16 -1.85", "W 1.59 -4.67 -0.04", "W -0.36 -1.85 -0.47", "Se 1.41 -2.54 1.35", "Se 1.62 -2.84 -1.83", "Se -3.20 -0.09 1.47", "Se -3.70 -0.08 -1.85"]}, "run_times": ["relaxation with r²SCAN+rVV10 in our DFT code (3 atoms): 8 s on 8 vCPUs (AMD EPYC).", "starting structures, relaxed by the learned potential PET-MAD-S 1.6 (80 atoms): 46 s on 4 vCPUs (AMD EPYC).", "r²SCAN+rVV10 relaxations in our DFT code, with searches for lower electronic states, 20 runs (80 to 81 atoms): 137 to 1,353 s each on 16 vCPUs (AMD EPYC, Intel Xeon).", "a search for resting places and paths, by the learned potential PET-MAD-S 1.6 (81 atoms): 792 s on 8 vCPUs (Intel Xeon).", "r²SCAN+rVV10 climbing elastic band in our DFT code, with a search for lower electronic states at its top, 2 runs (81 atoms): 3,704 to 4,302 s each on 16 vCPUs (AMD EPYC).", "single points in our DFT code, with searches for lower electronic states, by r²SCAN+rVV10, rev-vdW-DF2, RPBE, 5 runs (1 to 81 atoms): 247 to 2,530 s each on 16 vCPUs (AMD EPYC, Intel Xeon).", "HSE06+rVV10 single point in our DFT code, started from r²SCAN+rVV10's, with searches for lower electronic states, 4 runs (80 to 81 atoms): 38 to 97 s each on one H100.", "single points in our DFT code, with searches for lower electronic states, by r²SCAN+rVV10 (80 atoms): 382 s on 16 vCPUs (Intel Xeon).", "HSE06+rVV10 single point in our DFT code, started from r²SCAN+rVV10's, with searches for lower electronic states (1 atoms): 20 s on one H200.", "r²SCAN+rVV10 relaxation of the solid metal in our DFT code (1 atoms): 16 s on 8 vCPUs (AMD EPYC)."]}